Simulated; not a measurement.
{"formula": "Ti5B2Te", "space_group": "I4/mcm", "property": "Bader charges", "method": {"name": "r²SCAN, with Bader's analysis of the density", "program": "our DFT code", "known_error": "In our tests on over 100 crystals, our DFT code's and VASP's mean charges of an element differed by 0.01 e in the median, and by about 0.3 e at most, in perchlorates, where our DFT code's match a calculation with all the electrons."}, "notes": ["Sites are numbered by element in the order of the structure's list, and are given only where an element's atoms differ by 0.05 e or more.", "A Bader charge is not an oxidation state: in a salt it's usually smaller, and in an alloy it also counts how the atoms share the space.", "Our own script averages the atoms' charges, and gives any maximum of the density on a bond between two like atoms of a non-metal or metalloid to those atoms.", "Electrons between the atoms, as in an electride, count as an atom's unless the density has a maximum there.", "The values leave out spin–orbit coupling."], "caution": "The crystal's structure or ground state is in some doubt; see the notes after the results.", "structure": {"cell": {"a": 6.195, "c": 11.994}, "sites": [["Ti", "4c", 0, 0, 0], ["Ti", "16l", 0.1712, 0.6712, 0.1247], ["B", "8h", 0.388, 0.888, 0], ["Te", "4a", 0, 0, 0.25]], "relaxed_in": "r²SCAN", "starting_structure": "a calculated one from the Alexandria database"}, "values": {"mean_charges_e": {"Ti": 1.12, "B": -1.85, "Te": -1.9}, "charges_of_unlike_sites_e": {"Ti1": 0.97, "Ti2": 1.16}, "mean_basin_volumes_Å3": {"Ti": 11.4, "B": 14.3, "Te": 29.5}}, "ground_state": {"method": "r²SCAN", "program": "our DFT code", "energy_above_hull_meV_per_atom": 47, "magnetic_order": "ferromagnetic", "kind_of_order_is_decided_in_this_method": false}, "notes_on_the_results": {"notes": ["The remaining notes are on the crystal's structure and ground state.", "The magnetic order is undecided, since the lowest states are too close to rank with confidence. DFT often gives a metal weak moments that the real one lacks, so this one's may not be real."]}, "run_times": {"this_property": ["Our DFT code, r²SCAN single point with Bader charges (16 atoms, 432 k-points, spin-polarised): 34 s on 16 vCPUs (AMD EPYC)."]}}